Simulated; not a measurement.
{"formula": "Mn5(HAsO4)2(AsO4)2·4H2O", "space_group": "C2/c", "property": "orbital make-up of the electronic states", "method": {"name": "r²SCAN+U (U = 1.7 eV on Mn), with Löwdin's projections of the states", "program": "our DFT code", "known_error": "In our tests on eleven compounds of Cr to Ni, VASP's U, which acts on other orbitals than our DFT code's, gave the d states 1 to 9 points more of the valence edge, in one made the lowest empty state another band's, and moved the d states' centre up by up to 0.4 eV and the anion's p down by up to 0.6 in the five where those were compared, while another choice of orbitals often changes a share by 10 to 60% of itself."}, "notes": ["Our DFT code projects the states on free atoms' orbitals, made orthogonal by Löwdin's method, and our own script averages over energy, so counts and shares are approximate.", "A shell's centre is the mean energy of the middle 80% of its filled states, over all its element's atoms, and its marks are the means around their 10% and 90% points. Its count includes its share of the bonds, so a formally empty shell has one too.", "What a shell has below the lowest energy that is counted, as in the 2s bands of N, O and F, is left out, so its count can be short.", "Energies are from the valence-band top, and states are counted down to −12 eV, or −17 for As 4s. A shell may have gaps between its marks, so its centre is a mean and needn't be a level. Weight in a distant band can pull a mark far out, and the centre too.", "The U lowers the filled states of the shell that it acts on and raises the empty ones, so these figures depend on its size.", "The shares of the highest filled and the lowest empty state are means over any states that are degenerate with them. Those within 0.3 eV can differ, since a flatter band nearby can outweigh that state.", "The remaining notes are on the crystal's structure and ground state.", "In our tests on oxides of divalent Mn or Ni, the gap in r²SCAN with a U was mostly too narrow, by up to 1.8 eV.", "r²SCAN+U can choose the wrong magnetic order, or give one to a crystal that really has none."], "caution": "Some of these results are doubtful; see the notes after them.", "structure": {"cell": {"a": 18.051, "b": 9.311, "c": 9.824, "beta": 96.2}, "sites": [["Mn", "4e", 0, 0.1035, 0.25], ["Mn", "8f", 0.174, 0.0296, 0.862], ["Mn", "8f", 0.1842, 0.4145, 0.8139], ["H", "8f", 0.0201, 0.2928, 0.0155], ["H", "8f", 0.0374, 0.4518, 0.8567], ["H", "8f", 0.0658, 0.4113, 0.2757], ["H", "8f", 0.2075, 0.3721, 0.525], ["H", "8f", 0.2339, 0.1499, 0.5829], ["As", "8f", 0.0838, 0.1835, 0.5876], ["As", "8f", 0.1595, 0.2614, 0.1251], ["O", "8f", 0.0107, 0.3038, 0.5765], ["O", "8f", 0.0685, 0.2712, 0.1569], ["O", "8f", 0.076, 0.0649, 0.713], ["O", "8f", 0.08, 0.4876, 0.3428], ["O", "8f", 0.0841, 0.1043, 0.4337], ["O", "8f", 0.1639, 0.2381, 0.9541], ["O", "8f", 0.1629, 0.2753, 0.6344], ["O", "8f", 0.2017, 0.1213, 0.2102], ["O", "8f", 0.2061, 0.4114, 0.177], ["O", "8f", 0.2435, 0.4227, 0.4721]], "relaxed_in": "r²SCAN+U (U = 1.7 eV on Mn)", "starting_structure": "a calculated one from the Materials Project"}, "values": {"filled_shells": {"Mn 3d": {"electrons_per_atom": 5.2, "centre_eV": -2.18, "lower_mark_eV": -4.7, "upper_mark_eV": -0.4}, "H 1s": {"electrons_per_atom": 0.4, "centre_eV": -8.39, "lower_mark_eV": -9.7, "upper_mark_eV": -5.3}, "As 4s": {"electrons_per_atom": 0.5, "centre_eV": -9.87, "lower_mark_eV": -10.4, "upper_mark_eV": -7.8}, "As 4p": {"electrons_per_atom": 1.2, "centre_eV": -5.96, "lower_mark_eV": -7.4, "upper_mark_eV": -3.5}, "O 2p": {"electrons_per_atom": 5.1, "centre_eV": -4.13, "lower_mark_eV": -8.0, "upper_mark_eV": -1.8}}, "shares_within_0.3_eV_of_the_valence_band_top_percent": {"Mn 3d": 58, "O 2p": 37, "As 4p": 1, "the rest": 4}, "shares_within_0.3_eV_of_the_conduction_band_bottom_percent": {"As 4s": 18, "O 2p": 13, "H 1s": 9, "Mn 3d": 1, "As 4p": 1, "the rest": 59}, "shares_of_the_highest_filled_state_percent": {"Mn 3d": 58, "O 2p": 37, "the rest": 4}, "shares_of_the_lowest_empty_state_percent": {"As 4s": 17, "O 2p": 10, "H 1s": 10, "Mn 3d": 1, "the rest": 62}, "other_spins_edge_below_the_valence_band_top_eV": 0.35, "other_spins_edge_above_the_conduction_band_bottom_eV": 0.08, "top_and_bottom_have_opposite_spins": false}, "ground_state": {"method": "r²SCAN+U", "program": "our DFT code", "energy_above_hull_meV_per_atom": 0, "magnetic_order": "ferrimagnetic"}, "notes_on_the_results": {"notes": ["The rest of the states lies in shells that aren't named, such as most elements' outer s, or in no orbital, as between the atoms. At the conduction-band bottom it is so large that the named shells are a poor description. Most metals' empty p shells aren't projected on, so their neighbours' counts and shares take in part of that weight.", "The remaining notes are on the crystal's structure and ground state.", "In rougher runs, whose k-points may differ, another magnetic order lies only 1.9 meV per Mn above the one that is given, and has a gap in r²SCAN+U that is about 0.4 eV narrower."]}, "run_times": {"this_property": ["Our DFT code, r²SCAN+U single point with density of states (78 atoms, 3×3×3 k-mesh, 294-point k-mesh for the density of states, spin-polarised): 11 min on 16 vCPUs (Intel Xeon)."]}}